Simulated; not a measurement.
{"formula": "K2HgZn3F12", "space_group": "C2/m", "property": "band gap", "method": {"name": "HSE06, without phonons or spin–orbit coupling", "program": "dft", "known_error": "In our tests HSE06 and r²SCAN disagreed on which magnets are half-metals, as on Co₂MnSi and Co₂FeSi, and we have no test of one spin's gap against measurement."}, "notes": ["HSE06 exaggerates a metal's splitting of the spins, and can make a half-metal of one that really has no such gap, or no moments.", "The calculation keeps the crystal's symmetry, so it could miss a gap that needs orbitals or charges to order, or atoms to pair.", "The remaining notes are on the crystal's structure and ground state.", "Without a U, r²SCAN can turn an insulating oxide or halide with moments into a metal.", "r²SCAN can give a metal moments that are too large, or that the real one lacks, and can choose the wrong order."], "caution": "The crystal's structure or ground state is in some doubt; see the notes after the results.", "values": {"band_gap_eV": 0.0, "gap_of_one_spin_eV": 5.62, "sizes_of_the_largest_moments_within_atomic_spheres_μB": {"Hg": 0.32, "F": 0.18, "Zn": 0.14}}, "structure": {"cell": {"a": 12.768, "b": 7.258, "c": 7.372, "beta": 125.19}, "sites": [["K", "4i", 0.4354, 0, 0.6952], ["Hg", "2a", 0, 0, 0], ["Zn", "2c", 0, 0, 0.5], ["Zn", "4e", 0.25, 0.25, 0], ["F", "4i", 0.0912, 0, 0.3382], ["F", "4i", 0.2872, 0, 0.1059], ["F", "8j", 0.1144, 0.1922, 0.6865], ["F", "8j", 0.1158, 0.2618, 0.0547]], "relaxed_in": "r²SCAN", "starting_structure": "a calculated one from the Alexandria database"}, "ground_state": {"method": "r²SCAN", "program": "dft", "energy_above_hull_meV_per_atom": 47, "band_gap_eV": 0.0, "band_gap_with_spin_orbit_eV": 0.0, "magnetic_order": "ferromagnetic", "kind_of_order_is_decided_in_this_method": false}, "notes_on_the_results": {"notes": ["It is a half-metal in HSE06: the majority spin has a gap of 5.62 eV, with the Fermi level about 0.5 eV above the gap's lower edge.", "In r²SCAN it isn't a half-metal.", "The remaining notes are on the crystal's structure and ground state.", "The crystal's relaxation began in space group R-3m with 18 atoms in the primitive cell, and didn't keep that symmetry.", "The magnetic order is undecided, since the lowest states are too close to rank with confidence.", "The ground state's Fermi level lies about 0.5 eV below a gap of about 3.6 eV, with 2 holes between them for every 18 atoms."]}, "run_times": {"this_property": ["HSE06 single point with band energies (18 atoms, 60 k-points, bands at 13 k-points, spin-polarised): 1.9 min on 16 vCPUs (Intel Xeon)."]}}